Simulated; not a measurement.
{"formula": "C13H10Br2FNO", "space_group": "P-1", "property": "Bader charges", "method": {"name": "r²SCAN+rVV10, with Bader's analysis of the density", "program": "our DFT code", "known_error": "In our tests on over 100 crystals, our DFT code's and VASP's mean charges of an element differed by 0.01 e in the median, and by about 0.3 e at most, in perchlorates, where our DFT code's match a calculation with all the electrons."}, "notes": ["Sites are numbered by element in the order of the structure's list, and are given only where an element's atoms differ by 0.05 e or more.", "A Bader charge is not an oxidation state: in a salt it's usually smaller, and in an alloy it also counts how the atoms share the space.", "Our own script averages the atoms' charges, and gives any maximum of the density on a bond between two like atoms of a non-metal or metalloid to those atoms.", "The remaining notes are on the crystal's structure and ground state.", "In a crystal of molecules, the gap in r²SCAN+rVV10 was typically 35 to 45% narrower than by G₀W₀ in our tests."], "values": {"mean_charges_e": {"C": 0.19, "H": 0.16, "O": -1.17, "N": -1.36, "Br": -0.4, "F": -0.69}, "charges_of_unlike_sites_e": {"C1": 0.03, "C2": 0.51, "C3": -0.03, "C4": 0.02, "C5": 0.02, "C6": -0.05, "C7": -0.02, "C8": 0.48, "C9": -0.02, "C10": 1.04, "C11": 0.46, "C12": 0.0, "C13": 0.01, "H1": 0.14, "H2": 0.14, "H3": 0.08, "H4": 0.1, "H5": 0.12, "H6": 0.12, "H7": 0.15, "H8": 0.51, "H9": 0.12, "H10": 0.1, "Br1": -0.09, "Br2": -0.71}, "mean_basin_volumes_Å3": {"C": 10.0, "H": 5.6, "O": 19.0, "N": 13.3, "Br": 37.6, "F": 15.9}}, "structure": {"cell": {"a": 7.81, "b": 8.186, "c": 11.647, "alpha": 84.84, "beta": 84.41, "gamma": 62.5}, "sites": [["C", "2i", 0.0131, 0.2121, 0.1118], ["C", "2i", 0.0654, 0.8642, 0.1908], ["C", "2i", 0.1008, 0.3549, 0.3671], ["C", "2i", 0.12, 0.9955, 0.8238], ["C", "2i", 0.1067, 0.1967, 0.4245], ["C", "2i", 0.1021, 0.6753, 0.2323], ["C", "2i", 0.1464, 0.8202, 0.8623], ["C", "2i", 0.1951, 0.0685, 0.1263], ["C", "2i", 0.2111, 0.4348, 0.4016], ["C", "2i", 0.2114, 0.602, 0.3421], ["C", "2i", 0.223, 0.1215, 0.5169], ["C", "2i", 0.3247, 0.3557, 0.4965], ["C", "2i", 0.3313, 0.1983, 0.5551], ["H", "2i", -0.0032, 0.3465, 0.0804], ["H", "2i", 0.0343, 0.3322, 0.762], ["H", "2i", 0.0074, 0.4156, 0.296], ["H", "2i", 0.0214, 0.1334, 0.4003], ["H", "2i", 0.2406, 0.027, 0.8062], ["H", "2i", 0.2904, 0.7082, 0.8728], ["H", "2i", 0.3281, 0.079, 0.1065], ["H", "2i", 0.3583, 0.8001, 0.1731], ["H", "2i", 0.4096, 0.417, 0.524], ["H", "2i", 0.4184, 0.1366, 0.6288], ["O", "2i", 0.2953, 0.6803, 0.3764], ["N", "2i", 0.2156, 0.9022, 0.1658], ["Br", "2i", 0.2591, 0.501, 0.1094], ["Br", "2i", 0.3315, 0.3053, 0.8641], ["F", "2i", 0.2304, 0.9673, 0.5724]], "relaxed_in": "r²SCAN+rVV10", "starting_structure": "a measured one from the Crystallography Open Database"}, "ground_state": {"method": "r²SCAN+rVV10", "program": "our DFT code", "energy_above_hull_meV_per_atom": 250, "magnetic_order": "none"}, "notes_on_the_results": {"notes": ["The basins leave out 6% of the cell, where the density is under 0.001 electrons per bohr³."]}, "run_times": {"this_property": ["Our DFT code, r²SCAN+rVV10 single point with Bader charges (56 atoms, 75 k-points): 41 s on 16 vCPUs (Intel Xeon)."]}}